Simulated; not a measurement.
{"formula": "Sr3Zn2Ge2", "space_group": "C2/m", "property": "Bader charges", "method": {"name": "r²SCAN, with Bader's analysis of the density", "program": "our DFT code", "known_error": "In our tests on over 100 crystals, our DFT code's and VASP's mean charges of an element differed by 0.01 e in the median, and by about 0.3 e at most, in perchlorates, where our DFT code's match a calculation with all the electrons."}, "notes": ["Sites are numbered by element in the order of the structure's list, and are given only where an element's atoms differ by 0.05 e or more.", "A Bader charge is not an oxidation state: in a salt it's usually smaller, and in an alloy it also counts how the atoms share the space.", "Our own script averages the atoms' charges, and gives any maximum of the density on a bond between two like atoms of a non-metal or metalloid to those atoms.", "Electrons between the atoms, as in an electride, count as an atom's unless the density has a maximum there."], "structure": {"cell": {"a": 11.484, "b": 4.723, "c": 7.542, "beta": 111.15}, "sites": [["Sr", "2a", 0, 0, 0], ["Sr", "4i", 0.1707, 0, 0.624], ["Zn", "4i", 0.307, 0, 0.0714], ["Ge", "4i", 0.4758, 0, 0.6634]], "relaxed_in": "r²SCAN", "starting_structure": "a calculated one from the Alexandria database"}, "values": {"mean_charges_e": {"Sr": 1.33, "Zn": -0.55, "Ge": -1.44}, "charges_of_unlike_sites_e": {"Sr1": 1.38, "Sr2": 1.3}, "mean_basin_volumes_Å3": {"Sr": 21.2, "Zn": 26.2, "Ge": 37.5}}, "ground_state": {"method": "r²SCAN", "program": "our DFT code", "energy_above_hull_meV_per_atom": 86, "magnetic_order": "none"}, "run_times": {"this_property": ["Our DFT code, r²SCAN single point with Bader charges (7 atoms, 525 k-points): 12 s on 16 vCPUs (AMD EPYC)."]}}